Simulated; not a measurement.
{"material": "amorphous SiO₂/largely crystalline HfO₂ with an oxide layer of 75% Pb and 25% Ta", "family": "dipole layers between amorphous silica and largely crystalline hafnia", "design": {"dopant": "Pb", "codopant": "Ta", "share": 25}, "added_cations_1e14_per_cm2": {"Pb": 5.44, "Ta": 1.81}, "method": "Learned potentials made this structure. NEP89 quenched the two films, and PET-MAD relaxed them, and then, with every mass set to 25 u, melted the middle of the stack at 5000 K, held it at 3200 K for 4.5 ps, cooled it to 1400 K in 9 ps and then to 100 K, and relaxed it. r²SCAN at 500 eV (PAW, Γ point, dipole correction) then relaxed it for up to 12 steps, towards 0.12 eV/Å. Atoms tagged 0 stayed where the potentials put them, and those tagged 2 moved as one body. The undoped stacks' and crystalline oxides' values were calculated beforehand in the DFT code, with the same PAW files. A threshold shift is the vacuum step of a blank, which is the same stack with a layer of HfO₂, less this stack's.", "check_against_measurements": "This method missed its check: for six elements, differences between mean shifts were 0.32 V off, where 0.25 was allowed and predicting no change gives 0.44. That supports a large change's direction, and not its size. The other quantities are unchecked. No measured shift was compared for Pb.", "limits": "There is no silicon channel, gate metal or fixed charge, and the layer was put at the interface by hand. The potentials have no explicit long-range electrostatics. PET-MAD's energies favour large dipoles more than r²SCAN's do, so it probably exaggerates differences between layers. The slab's free faces can set its gap. The melt's height is fixed by an assumed volume for each oxide, which the added thickness mostly repeats.", "note": "This is one small glass. Its step scatters from glass to glass by 0.6 to 1.2 V, depending on the layer, so only the mean of many is a prediction. A state's shares are as the DFT code divides it among the atoms, and another division would give other shares.", "zero_of_the_shifts": "The blank only adds HfO₂ to HfO₂, which should shift nothing, yet its vacuum step lies 0.26 ± 0.05 V from that of the stack with no layer, for an unknown cause. So the zero of these shifts is unsure by about that much, and those from the blank were mostly more negative than the measured ones.", "threshold_shift_of_all_cells_V": {"mean": -0.718, "standard_error": 0.073, "cells": 128, "mean_from_the_stack_with_no_layer": -0.453}, "r2SCAN": {"vacuum_step_hafnia_less_silica_eV": -0.843, "slab_gap_eV": 3.64, "highest_filled_state_shares": {"O": 0.94, "Si": 0.01, "Hf": 0.05, "Ta": 0.0, "Pb": 0.0}, "lowest_empty_state_shares": {"O": 0.42, "Si": 0.03, "Hf": 0.06, "Ta": 0.01, "Pb": 0.48}, "threshold_shift_V": -0.522, "largest_force_left_eV_per_angstrom": 0.087, "dopants": {"Pb": {"effective_coordination_number": 3.34, "oxygen_bond_angstrom": 2.363, "share_of_its_oxygens_on_Si": 0.86, "share_of_its_oxygens_on_Hf": 0.21}, "Ta": {"effective_coordination_number": 4.74, "oxygen_bond_angstrom": 1.916, "share_of_its_oxygens_on_Si": 0.36, "share_of_its_oxygens_on_Hf": 0.64}}, "Si_O_Si_bridges": 38, "oxygens_on_one_Si": 20, "O_O_bonds": 0}, "structure_from_the_learned_potentials": {"cell_angstrom": [10.5, 10.5, 30.0], "elements": "O O O O O Si Si O Si Si Si Si O O O O O O Si O O O Si O Si Si O Si Si O O O O O O Si O O O O Si O O O O Si Si Si O O O Si Si Si O O O O O O O Si O O O Si O O Si Si O O Hf O O O Hf Hf O O O O Hf O O Hf O O Hf O Hf O O O Hf O O O O O Hf Hf O O O O O O O Hf O O O O O O O Hf Hf Hf Hf O O O O O Hf O O Hf Hf O O Hf Hf O O Hf Hf O Hf Hf O O O O O O Ta Pb O O O Pb Pb Ta O Pb O O O Pb Pb", "tags": "0001110111010010110000111011001110100011000101001010110000100111100011111221121121211121112222111222211222222112111211222111222222121121121112211111111111111111111", "positions_angstrom": [[0.65, 7.372, 8.865], [7.923, 1.244, 9.094], [8.606, 9.774, 6.081], [0.68, 7.519, 13.315], [9.488, 9.47, 13.551], [8.083, 6.479, 10.166], [7.054, 9.508, 6.524], [9.362, 10.156, 16.201], [8.07, 2.827, 9.433], [9.297, 0.652, 17.543], [3.577, 5.791, 7.456], [1.897, 3.967, 16.608], [9.646, 9.429, 8.389], [1.666, 3.479, 5.529], [8.846, 7.897, 10.337], [0.365, 2.667, 7.627], [10.124, 4.523, 12.488], [2.898, 2.016, 13.189], [6.63, 6.561, 7.259], [2.725, 1.775, 7.151], [2.504, 6.864, 6.857], [7.392, 6.573, 8.704], [5.278, 2.568, 10.578], [1.463, 10.167, 13.122], [6.1, 0.019, 14.794], [6.426, 0.661, 8.831], [8.086, 7.051, 14.525], [10.199, 4.322, 10.896], [10.016, 9.482, 6.821], [9.395, 3.806, 5.756], [9.405, 2.936, 10.398], [9.335, 5.421, 10.094], [5.601, 6.414, 14.396], [0.58, 0.2, 6.638], [5.006, 1.138, 18.777], [1.262, 1.297, 7.64], [8.175, 3.65, 8.069], [7.003, 2.709, 5.83], [6.669, 3.311, 10.124], [3.885, 3.254, 10.021], [0.353, 3.848, 6.48], [1.536, 0.612, 9.069], [5.041, 6.431, 7.548], [5.501, 0.968, 10.16], [3.737, 4.37, 6.71], [4.531, 2.223, 13.519], [5.783, 1.675, 6.139], [3.136, 2.977, 6.145], [6.205, 8.927, 14.469], [4.432, 2.27, 5.412], [5.24, 2.748, 12.162], [7.929, 3.869, 6.483], [2.916, 4.591, 10.264], [0.379, 9.003, 12.757], [6.676, 9.743, 8.097], [6.801, 7.912, 6.354], [5.627, 1.62, 7.774], [6.175, 0.134, 5.698], [2.553, 0.302, 15.712], [0.434, 5.36, 7.097], [0.163, 8.031, 6.404], [10.174, 8.479, 9.632], [0.334, 9.176, 11.032], [5.484, 0.225, 16.252], [4.764, 3.245, 14.692], [0.928, 6.899, 7.31], [2.892, 5.455, 8.888], [7.207, 5.324, 6.372], [6.623, 7.486, 15.133], [9.137, 0.16, 14.639], [1.307, 4.12, 10.499], [7.6, 0.646, 14.541], [10.287, 7.726, 19.364], [1.558, 0.103, 22.575], [10.302, 8.208, 24.585], [9.496, 2.135, 17.007], [3.815, 10.311, 17.279], [3.305, 1.52, 23.058], [0.674, 4.172, 17.617], [1.39, 8.819, 19.005], [6.806, 0.15, 24.53], [10.308, 6.477, 20.982], [10.303, 6.768, 23.061], [2.412, 5.28, 15.797], [10.212, 0.174, 18.768], [8.66, 10.385, 20.358], [5.053, 7.883, 22.771], [9.387, 4.996, 15.617], [6.786, 2.36, 18.73], [1.558, 6.358, 19.058], [5.054, 9.356, 24.16], [8.565, 5.355, 22.576], [3.304, 0.151, 24.531], [8.551, 7.881, 22.774], [1.378, 10.475, 20.28], [3.263, 1.358, 20.959], [6.814, 9.123, 20.54], [6.8, 8.209, 24.588], [5.054, 2.634, 22.768], [6.806, 5.399, 24.53], [5.054, 4.106, 24.158], [3.489, 2.427, 19.243], [0.126, 4.027, 20.532], [10.307, 5.4, 24.535], [3.304, 5.401, 24.533], [3.305, 8.211, 24.586], [8.565, 0.103, 22.576], [1.556, 5.353, 22.576], [10.306, 0.149, 24.533], [9.163, 4.073, 17.375], [8.549, 8.508, 18.807], [8.554, 2.632, 22.773], [5.331, 3.566, 19.557], [10.281, 1.162, 20.999], [3.03, 4.09, 20.377], [1.554, 7.881, 22.775], [7.102, 3.524, 17.177], [4.944, 5.291, 20.462], [3.303, 6.771, 23.06], [6.802, 6.77, 23.061], [1.554, 9.356, 24.161], [8.313, 3.393, 19.482], [6.83, 1.24, 20.828], [3.23, 8.475, 17.212], [5.059, 0.107, 22.575], [10.306, 2.959, 24.582], [8.555, 9.355, 24.16], [6.802, 2.96, 24.584], [1.557, 2.632, 22.771], [1.557, 4.105, 24.16], [8.766, 5.004, 20.471], [3.306, 2.959, 24.585], [6.879, 6.132, 20.644], [6.637, 7.818, 18.816], [6.803, 1.522, 23.06], [3.289, 6.527, 20.97], [9.102, 5.858, 18.685], [8.558, 4.105, 24.16], [5.183, 10.331, 20.469], [6.651, 7.506, 16.765], [3.202, 7.848, 19.11], [10.306, 1.518, 23.059], [5.055, 5.356, 22.574], [4.912, 6.519, 18.912], [5.097, 9.113, 18.72], [1.546, 2.866, 15.427], [5.105, 0.711, 13.723], [10.194, 9.095, 20.841], [1.663, 1.249, 14.458], [5.166, 7.04, 12.179], [3.421, 5.43, 11.546], [7.854, 0.619, 18.387], [3.171, 3.388, 17.475], [4.881, 4.833, 16.238], [10.013, 7.22, 15.584], [1.518, 5.201, 20.551], [10.219, 1.314, 14.298], [1.002, 1.225, 11.0], [3.328, 9.319, 20.518], [2.433, 0.812, 18.567], [7.08, 6.181, 11.383], [8.091, 4.76, 13.765], [1.772, 5.344, 13.474]]}, "structure_after_r2SCAN": {"cell_angstrom": [10.5, 10.5, 30.0], "elements": "O O O O O Si Si O Si Si Si Si O O O O O O Si O O O Si O Si Si O Si Si O O O O O O Si O O O O Si O O O O Si Si Si O O O Si Si Si O O O O O O O Si O O O Si O O Si Si O O Hf O O O Hf Hf O O O O Hf O O Hf O O Hf O Hf O O O Hf O O O O O Hf Hf O O O O O O O Hf O O O O O O O Hf Hf Hf Hf O O O O O Hf O O Hf Hf O O Hf Hf O O Hf Hf O Hf Hf O O O O O O Ta Pb O O O Pb Pb Ta O Pb O O O Pb Pb", "tags": "0001110111010010110000111011001110100011000101001010110000100111100011111221121121211121112222111222211222222112111211222111222222121121121112211111111111111111111", "positions_angstrom": [[0.65, 7.372, 8.865], [7.923, 1.244, 9.094], [8.606, 9.774, 6.081], [0.689, 7.374, 13.183], [9.468, 9.326, 13.28], [8.126, 6.436, 10.138], [7.054, 9.508, 6.524], [9.342, 9.952, 15.88], [8.063, 2.823, 9.422], [9.324, 0.424, 17.233], [3.577, 5.791, 7.456], [1.916, 3.817, 16.384], [9.646, 9.429, 8.389], [1.666, 3.479, 5.529], [8.845, 7.874, 10.328], [0.365, 2.667, 7.627], [10.116, 4.496, 12.396], [2.889, 1.843, 12.944], [6.63, 6.561, 7.259], [2.725, 1.775, 7.151], [2.504, 6.864, 6.857], [7.392, 6.573, 8.704], [5.275, 2.556, 10.537], [1.49, 10.0, 13.025], [6.112, -0.177, 14.464], [6.426, 0.661, 8.831], [8.103, 6.869, 14.237], [10.226, 4.305, 10.813], [10.016, 9.482, 6.821], [9.395, 3.806, 5.756], [9.404, 2.93, 10.356], [9.405, 5.42, 9.99], [5.608, 6.226, 14.157], [0.58, 0.2, 6.638], [5.031, 0.889, 18.431], [1.262, 1.297, 7.64], [8.175, 3.65, 8.069], [7.003, 2.709, 5.83], [6.664, 3.306, 10.101], [3.896, 3.219, 9.938], [0.353, 3.848, 6.48], [1.536, 0.612, 9.069], [5.041, 6.431, 7.548], [5.504, 0.954, 10.15], [3.737, 4.37, 6.71], [4.501, 2.024, 13.364], [5.783, 1.675, 6.139], [3.136, 2.977, 6.145], [6.236, 8.729, 14.155], [4.432, 2.27, 5.412], [5.228, 2.755, 12.117], [7.929, 3.869, 6.483], [2.928, 4.535, 10.224], [0.408, 8.855, 12.626], [6.676, 9.743, 8.097], [6.801, 7.912, 6.354], [5.627, 1.62, 7.774], [6.175, 0.134, 5.698], [2.577, 0.23, 15.484], [0.434, 5.36, 7.097], [0.163, 8.031, 6.404], [10.161, 8.453, 9.602], [0.395, 9.11, 10.937], [5.512, 0.016, 15.925], [4.663, 2.883, 14.666], [0.928, 6.899, 7.31], [2.892, 5.455, 8.888], [7.207, 5.324, 6.372], [6.648, 7.298, 14.855], [9.124, 0.017, 14.348], [1.326, 4.065, 10.435], [7.59, 0.492, 14.209], [10.313, 7.484, 19.005], [1.581, -0.169, 22.217], [10.326, 7.936, 24.228], [9.562, 1.906, 16.711], [3.859, 10.097, 16.969], [3.329, 1.247, 22.701], [0.681, 3.948, 17.387], [1.418, 8.567, 18.643], [6.83, -0.122, 24.172], [10.331, 6.227, 20.622], [10.327, 6.496, 22.704], [2.454, 5.169, 15.663], [10.247, -0.108, 18.421], [8.69, 10.12, 20.021], [5.077, 7.61, 22.414], [9.398, 4.824, 15.363], [6.801, 2.11, 18.39], [1.589, 6.108, 18.702], [5.078, 9.084, 23.802], [8.589, 5.082, 22.218], [3.328, -0.122, 24.174], [8.575, 7.608, 22.416], [1.405, 10.209, 19.927], [3.308, 1.085, 20.616], [6.843, 8.86, 20.228], [6.824, 7.936, 24.23], [5.078, 2.362, 22.41], [6.829, 5.127, 24.173], [5.078, 3.833, 23.801], [3.518, 2.179, 18.932], [0.122, 3.782, 20.202], [10.331, 5.127, 24.178], [3.328, 5.128, 24.175], [3.329, 7.938, 24.228], [8.589, -0.17, 22.218], [1.58, 5.08, 22.218], [10.33, -0.124, 24.175], [9.177, 3.844, 17.075], [8.572, 8.281, 18.481], [8.578, 2.359, 22.415], [5.35, 3.323, 19.204], [10.308, 0.905, 20.635], [3.048, 3.834, 20.053], [1.577, 7.609, 22.417], [7.14, 3.253, 16.825], [4.948, 5.042, 20.111], [3.326, 6.498, 22.703], [6.826, 6.498, 22.704], [1.578, 9.083, 23.803], [8.314, 3.16, 19.146], [6.846, 0.985, 20.474], [3.28, 8.269, 16.855], [5.083, -0.165, 22.217], [10.33, 2.686, 24.225], [8.578, 9.082, 23.803], [6.826, 2.688, 24.227], [1.581, 2.359, 22.414], [1.58, 3.832, 23.802], [8.781, 4.764, 20.135], [3.33, 2.687, 24.227], [6.888, 5.9, 20.3], [6.669, 7.556, 18.537], [6.827, 1.249, 22.702], [3.307, 6.271, 20.608], [9.091, 5.628, 18.349], [8.582, 3.832, 23.802], [5.208, 10.073, 20.126], [6.7, 7.298, 16.474], [3.22, 7.594, 18.74], [10.33, 1.246, 22.701], [5.079, 5.083, 22.216], [4.93, 6.253, 18.55], [5.142, 8.859, 18.395], [1.521, 2.811, 15.133], [5.105, 0.504, 13.393], [10.232, 8.832, 20.493], [1.648, 1.142, 14.249], [5.184, 6.94, 12.021], [3.45, 5.341, 11.51], [7.886, 0.386, 18.065], [3.18, 3.185, 17.209], [4.936, 4.616, 16.022], [9.97, 7.046, 15.387], [1.527, 4.942, 20.191], [10.198, 1.184, 14.032], [0.909, 1.154, 10.987], [3.355, 9.052, 20.156], [2.46, 0.573, 18.249], [7.151, 6.051, 11.342], [8.053, 4.59, 13.524], [1.791, 5.197, 13.394]]}, "run_times": ["melt and quench of 2 cells with the learned potential PET-MAD, 64 runs (163 atoms): 2,686 to 6,185 s each on 4 vCPUs (AMD EPYC).", "r²SCAN relaxation, 128 runs (163 atoms): 104 to 767 s each on 16 vCPUs (AMD EPYC, Intel Xeon).", "HSE06 single point, 4 runs (163 atoms): 394 to 766 s each on 16 vCPUs (AMD EPYC, Intel Xeon)."]}